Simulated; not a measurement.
{"formula": "GeS", "space_group": "P2_1/m", "property": "doping limits", "method": {"name": "r²SCAN+rVV10 supercells of the charged native defects, at one k-point, corrected for their size, and set against HSE06's band edges", "program": "VASP 6.6.1, with our DFT code for the band edges and the permittivity, and pydefect 0.10.1 for the correction", "known_error": "Where two crystals' limits differed by 0.75 eV or more, the one with the lower value had reached the higher measured carrier density in 26 of 26 p-type pairs, mostly against three oxides, and 36 of 47 n-type ones, and in wide gaps the limits can be too hopeful by 0.7 eV or more."}, "notes": ["The limits are from vacancies of Ge and S; interstitial Ge and S; the antisites S on Ge and Ge on S. Net charges are in brackets, with any spin. With its electrons paired, each is taken at its usual charges. Unpaired electrons are tried where one of those states has a level for them. A listed state needn't be the defect's stable one anywhere in the gap, and at a high charge may include carriers that the host traps beside it. The supercell has 48 atoms, and its images lie 10.6 Å apart. There, at one mean-value k-point, away from Γ, VASP relaxed 25 defect structures with PBEsol, and then, with r²SCAN+rVV10, each defect's best at each charge that it held. A relaxation stops, often at its first step in the second functional, once it is predicted to gain under 4 meV more in the first or 8 meV in the second, and that gain is counted. One that runs out of steps may have up to 50 meV left. The size correction (after Kumagai and Oba) uses a static permittivity of 10 to 40 by axis.", "A limit is the Fermi level at which the first of these native defects costs nothing, and says nothing of whether a dopant dissolves or is shallow."], "caution": "Some of these results are doubtful; see the notes after them.", "values": {"host_band_gap_eV": 0.47, "p_type_limit_above_valence_band_eV": -0.77, "n_type_limit_below_conduction_band_eV": 0.12, "growth_for_these_limits": "the only one that competing phases leave"}, "structure": {"cell": {"a": 4.495, "b": 3.636, "c": 5.639, "beta": 110.66}, "sites": [["Ge", "2e", 0.2421, 0.25, 0.389], ["S", "2e", 0.1326, 0.25, 0.7771]], "relaxed_in": "r²SCAN+rVV10", "starting_structure": "a calculated one from the Alexandria database"}, "ground_state": {"method": "r²SCAN+rVV10", "program": "our DFT code", "energy_above_hull_meV_per_atom": 50, "magnetic_order": "none"}, "notes_on_the_results": {"notes": ["The perfect crystal gains by a distortion that a defect or a carrier set off in another calculation, so it is probably unstable at 0 K, and these numbers are for the undistorted form.", "Aligned by the mean electrostatic potential, HSE06's valence-band top lies 0.11 eV below r²SCAN+rVV10's, and its conduction-band bottom 0.18 eV above r²SCAN+rVV10's, whose gap is 0.18 eV with the supercell's settings. The chemical potentials are bounded by the crystal's competing phases, calculated in our DFT code with r²SCAN+rVV10 at 0 K. Any lower form of its own formula is ignored. These energies put the crystal 50 meV per atom above its competing phases of other formulas, so it is taken as level with them, which narrows the chemical potentials' range or fixes them.", "p-type limit: −0.77 eV, counted from the valence-band top into the gap, and so inside the band. Only with the Fermi level there would interstitial Ge (4+) cost nothing. This is with chemical potentials, counted from the elements at 0 K, of 0.00 eV for Ge and −0.60 eV for S, in equilibrium with elemental Ge and solid GeS₂ from the Materials Project.", "In that growth, with the Fermi level at the valence-band top, the formation energies, in the order in which the donors would pin it, are 3.09 eV for interstitial Ge (4+), 1.66 eV for the S vacancy (2+), 2.66 eV for interstitial Ge (3+, spin 1/2), 2.17 eV for interstitial Ge (2+), 2.76 eV for S on Ge (2+), 1.57 eV for the S vacancy (+, spin 1/2), 2.50 eV for interstitial Ge (+, spin 1/2) and 2.70 eV for S on Ge (+, spin 1/2). Where a defect costs more at a greater charge, by these energies it never takes that charge with the Fermi level in the gap. Interstitial Ge (4+) has 3 S at 2.24 to 2.30 Å and 1 Ge at 2.47 Å, and 5 Ge atoms have moved 0.6 to 0.9 Å off their sites.", "n-type limit: 0.12 eV, counted from the conduction-band bottom into the gap. With the Fermi level there, the Ge vacancy (2−) costs nothing. By HSE06's edges that is too near the edge to tell whether n-type doping is hindered. This is in the same growth.", "In that growth, with the Fermi level at the conduction-band bottom, the formation energies, in the order in which the acceptors would pin it, are −0.24 eV for the Ge vacancy (2−), 0.85 eV for Ge on S (2−), 1.48 eV for the S vacancy (2−), 1.07 eV for Ge on S (−, spin 1/2), 2.70 eV for interstitial S (2−) and 1.50 eV for the S vacancy (−, spin 1/2). For a lower form of interstitial S (2−) there is only a rough estimate from PBEsol, by which it would pin the Fermi level later. Around the Ge vacancy (2−), its 3 nearest S (at first 2.42 Å away) move by up to 0.1 Å outwards and 0.1 Å inwards, and its 2 nearest Ge (at first 2.86 Å away) move about 0.05 Å outwards.", "Interstitial S (−) is left out, since it doesn't hold that charge here, and gives electrons to the conduction band or to distant atoms. Whether a defect holds a charge was tested only in PBEsol or r²SCAN, so a state that is left out might be held with the Fermi level between r²SCAN's band edge and HSE06's. The n-type limit lies beyond r²SCAN's own band edge, so such a state could pin the Fermi level sooner. A hole or an electron in a wide orbital that is made of a band's own states is taken to move with that band's edge from r²SCAN to HSE06. The formation energies above include that change, which is 0.11 eV for S on Ge (+, spin 1/2). Far inside a band, a charge state that wasn't calculated can form first. So may one that the defect doesn't hold at the band's edge. Such a limit can therefore be too hopeful, by up to about 1 eV.", "The remaining notes are on the crystal's structure and ground state.", "Another structure of this formula, a measured one (COD 2107064) in space group Pnma, whose strongest bonds, judged by their lengths, form layers, lies 30 meV per atom below the crystal.", "In r²SCAN+rVV10, a gap as narrow as this crystal's is often half the real one, or less."]}, "run_times": {"this_property": ["Our DFT code, r²SCAN single point, 2 runs (4 atoms): 4 s (96 k-points) and 8 s (420 k-points) on 4 vCPUs (AMD EPYC).", "Our DFT code, r²SCAN single point with band energies, 4 runs (4 atoms, 270 k-points): from 5 s (bands at 20 k-points) to 10 s (bands at 390 k-points) on 4 vCPUs (AMD EPYC), summing to 29 s.", "Our DFT code, HSE06 single point with band energies, 3 runs (4 atoms, 180 k-points): from 54 s (bands at 5 k-points) to 69 s (bands at 10 k-points) on 16 vCPUs (AMD EPYC), summing to 3.0 min.", "Our DFT code, r²SCAN single point with band energies (4 atoms, 200 k-points, bands at 4 k-points): 6 s on 4 vCPUs (AMD EPYC).", "Our DFT code, r²SCAN DFPT Γ-point phonons, permittivity and Born charges with their ground state (4 atoms, 420 k-points, further k-points of its own for the field's response): 32 s on 16 vCPUs (AMD EPYC).", "pydefect, finite-size charge corrections, 39 runs: 2 to 3 s each on 4 vCPUs, summing to 80 s.", "Its runs, timed or not, include those on the perfect crystal, and any on an element, but not those behind its hull of competing phases."]}}